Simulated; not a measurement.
{"formula": "KIn5I6", "space_group": "C2/m", "property": "orbital make-up of the electronic states", "method": {"name": "r²SCAN+rVV10, with Löwdin's projections of the states", "program": "our DFT code", "known_error": "In our tests on 61 crystals, our DFT code and VASP agreed within 0.05 eV on a centre and 1 point on a share nine times in ten, but another choice of orbitals often changes a share by 10 to 60% of itself, and typically moves a centre by 0.1 eV, or by 0.3 for an early metal's d and 0.7 for a metal's p."}, "notes": ["Our DFT code projects the states on free atoms' orbitals, made orthogonal by Löwdin's method, and our own script averages over energy, so counts and shares are approximate.", "A shell's centre is the mean energy of the middle 80% of its filled states, over all its element's atoms, and its marks are the means around their 10% and 90% points. Its count includes its share of the bonds, so a formally empty shell has one too.", "Energies are from the valence-band top, and states are counted down to −17 eV. A shell may have gaps between its marks, so its centre is a mean and needn't be a level. Weight in a distant band can pull a mark far out, and the centre too.", "The shares of the highest filled and the lowest empty state are means over any states that are degenerate with them. Those within 0.3 eV can differ, since a flatter band nearby can outweigh that state.", "The rest of the states lies in shells that aren't named, such as most elements' outer s, or in no orbital, as between the atoms. Most metals' empty p shells aren't projected on, so their neighbours' counts and shares take in part of that weight.", "These states are calculated without spin–orbit coupling, which would split I 5p and In 5p.", "The remaining notes are on the crystal's structure and ground state.", "The gap of a halide in r²SCAN+rVV10 is typically 25 to 35% too narrow, by our tests."], "structure": {"cell": {"a": 8.46, "b": 14.663, "c": 8.468, "beta": 109.48}, "sites": [["K", "2a", 0, 0, 0], ["In", "2d", 0, 0.5, 0.5], ["In", "4g", 0, 0.3326, 0], ["In", "4h", 0, 0.1647, 0.5], ["I", "4i", 0.2512, 0, 0.7509], ["I", "8j", 0.2494, 0.333, 0.7496]], "relaxed_in": "r²SCAN+rVV10", "starting_structure": "a calculated one from the Alexandria database"}, "values": {"filled_shells": {"K 3p": {"electrons_per_atom": 6.0, "centre_eV": -14.05, "lower_mark_eV": -14.1, "upper_mark_eV": -13.9}, "In 5s": {"electrons_per_atom": 1.9, "centre_eV": -3.25, "lower_mark_eV": -5.1, "upper_mark_eV": -0.6}, "In 5p": {"electrons_per_atom": 1.0, "centre_eV": null, "lower_mark_eV": null, "upper_mark_eV": -1.6}, "I 5p": {"electrons_per_atom": 5.3, "centre_eV": -2.63, "lower_mark_eV": -4.4, "upper_mark_eV": -1.2}}, "shares_within_0.3_eV_of_the_valence_band_top_percent": {"I 5p": 49, "In 5s": 44, "In 5p": 5, "the rest": 2}, "shares_within_0.3_eV_of_the_conduction_band_bottom_percent": {"In 5p": 80, "I 5p": 4, "In 5s": 1, "the rest": 16}, "shares_of_the_highest_filled_state_percent": {"I 5p": 51, "In 5s": 45, "In 5p": 1, "the rest": 3}, "shares_of_the_lowest_empty_state_percent": {"In 5p": 83, "I 5p": 1, "the rest": 16}}, "ground_state": {"method": "r²SCAN+rVV10", "program": "our DFT code", "energy_above_hull_meV_per_atom": 56, "magnetic_order": "none"}, "notes_on_the_results": {"notes": ["Part of In 5p lies far down, among the s bands, which pull its lower mark down to −12.7 eV, and can pull its centre too, which comes out at −4.08 eV, so neither is given as a value.", "The highest energy at which K 3p holds most of the states is −14.03 eV, and the next band begins 1.00 eV above that."]}, "run_times": {"this_property": ["Our DFT code, r²SCAN+rVV10 single point with density of states (12 atoms, 4×4×4 k-mesh, 448-point k-mesh for the density of states): 82 s on 16 vCPUs (Intel Xeon)."]}}